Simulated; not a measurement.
{"formula": "V5Fe6Zn", "space_group": "Immm", "property": "magnetic ground state among collinear orders", "method": {"name": "r²SCAN", "program": "dft", "known_error": "On metals of V to Ni other than oxides and halides in our tests, it told rightly whether a magnet has a net moment or is an antiferromagnet in 82 of 96, made strong magnets' net moments 14% too large on average, and gave moments to 13 of 22 that have no magnetic order. Its competing phases and elements may have used any of our builds. Put on one zero, their energies agreed within 0.13 meV per atom in nine of ten, but about one magnetic run in fifty ended in another state."}, "notes": ["The moments are spins alone, and a site's is that within a sphere whose radius is about 0.4 of its atom's shortest bond.", "A label such as V1 counts that element's sites, in the structure's order.", "Moments that are too large can reverse the polarisation's sign, as they do in iron.", "r²SCAN puts the magnetic metals Cr, Fe and Co too low in energy beside many of their compounds, so one that has been made can seem unstable, most of all where that element is among its competing phases.", "In our tests r²SCAN made most magnetic metals' net moments too large, a few by over half. A weak moment can be several times too large, and even a large one may not be real."], "caution": "Some of these results are doubtful; see the notes after them.", "structure": {"cell": {"a": 4.149, "b": 5.888, "c": 12.461}, "sites": [["V", "2a", 0, 0, 0], ["V", "4i", 0, 0, 0.3388], ["V", "4j", 0.5, 0, 0.1682], ["Fe", "4h", 0, 0.2618, 0.5], ["Fe", "8l", 0, 0.2461, 0.1696], ["Zn", "2d", 0.5, 0, 0.5]], "relaxed_in": "r²SCAN", "starting_structure": "a calculated one from the Alexandria database"}, "values": {"magnetic_order": "ferrimagnetic", "kind_of_order_is_decided_in_this_method": true, "net_moment_μB_per_formula_unit": 6.28, "magnetisation_T": 0.48, "site_moments_μB": {"V1": -1.34, "V2": -1.42, "V3": -1.4, "Fe1": 2.51, "Fe2": 2.54, "Zn": -0.03}, "spin_polarisation_at_fermi_level_percent": -13, "list_of_orders": [{"order": "the ground state's order (spins opposed in all of the Fe1–V1 pairs at 2.50 Å, all of the Fe2–V3 pairs at 2.51 Å, all of the Fe1–V3 pairs at 2.52 Å, none of the Fe1–Fe1 pairs at 2.80 Å and none of the Fe1–Fe2 pairs at 2.96 Å)", "energy_meV_per_magnetic_atom": 0}, {"order": "spins opposed in all of the Fe1–V1 pairs at 2.50 Å, 3/4 of the Fe2–V3 pairs at 2.51 Å, all of the Fe1–V3 pairs at 2.52 Å, none of the Fe1–Fe1 pairs at 2.80 Å and 1/4 of the Fe1–Fe2 pairs at 2.96 Å", "energy_meV_per_magnetic_atom": 47}, {"order": "spins opposed in half of the Fe1–V1 pairs at 2.50 Å, all of the Fe2–V3 pairs at 2.51 Å, half of the Fe1–V3 pairs at 2.52 Å, all of the Fe1–Fe1 pairs at 2.80 Å and half of the Fe1–Fe2 pairs at 2.96 Å", "energy_meV_per_magnetic_atom": 53}]}, "ground_state": {"method": "r²SCAN", "program": "dft", "energy_above_hull_meV_per_atom": 83}, "notes_on_the_results": {"notes": ["By their coarse meshes of k-points, the list's energies can be several meV off.", "The polarisation is averaged over about 0.1 eV, and is negative since it favours the minority spin.", "Spins are opposed in all of the Fe1–V1 pairs at 2.50 Å and in all of the Fe2–V3 pairs at 2.51 Å.", "This is the lowest state found from 79 collinear starts. The list's distances and energies, per V or Fe atom, are from rougher runs with fewer k-points, on the structure relaxed from parallel spins. Some spins of a parallel start turned over by themselves, so there is no relaxed parallel state to compare with. The list leaves out further states, from +75 up."]}}